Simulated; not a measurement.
{"fragment": "Ir(EtCp)(cod)", "formula": "IrC15H21", "abbreviations": {"EtCp": "ethylcyclopentadienyl, C7H9", "cod": "1,5-cyclooctadiene, C8H12"}, "face": "Ir(111)", "about": "Part of a network of reactions for the thermal atomic layer deposition of Ir on itself. The slab was cut from the crystal at rev-vdW-DF2's lattice (a = 3.859 Å), and is 11.1 Å thick, with its lowest 67% of atoms held. In rev-vdW-DF2's tests of this slab with Cl, CO and an adatom, a finer k-mesh than the energies' moved an energy of adsorption by up to 0.02 eV (1.0%), a wider cell (where the site was the same) by 0.05 eV (2.3%), and more held layers by 0.06 eV (2.9%), where the percentages are of those energies' mean size.", "method": "Plane-wave PAW DFT. rev-vdW-DF2 made the structures and vibrations, from starts that learned potentials proposed, and r²SCAN+rVV10, optB88-vdW and RPBE are single points on those structures. optB88-vdW is close kin to rev-vdW-DF2, so their agreement shows little, and RPBE has no dispersion, so it binds large fragments too weakly. A star marks what is adsorbed. Each fragment is alone in its cell on a clean face, where a film that grows is crowded and rough. Energies are electronic, with no zero-point energy unless they say so. The slab is Ir150, with its lowest 100 atoms held, in a cell of 1.61 nm² by 32.5 Å, with a dipole correction. Its k-mesh is 2×2 shifted for structures and 3×3 shifted for energies, which are extrapolated from a Gaussian smearing of 0.2 eV. Each energy had a search for lower electronic states. rev-vdW-DF2's also tested for a magnet, and the other methods have spin only where it found one. Free molecules and solids were relaxed in rev-vdW-DF2 too, in cells and meshes of their own, and each method has one cutoff for them and the slab. Atoms count as bonded within 1.22 times the sum of their covalent radii plus 0.1 Å, and hollows of different stacking aren't told apart. Wavenumbers are with the slab held still, so by the reduced mass the stretch of a bond to one of its atoms is too low, by up to about half where that atom is much the lighter.", "search": "The learned potential PET-MAD relaxed 64 starts, which were made by bringing the free molecule down onto the face, so a form that lies behind a barrier isn't among them. It then tried 32 changes to the lowest. Another learned potential relaxed 96 more starts. DFT relaxed 4 of the proposed structures. Its metal stayed off the slab. ", "known_errors": ["Against 9 binding energies of H, O and small molecules on Ru, Rh and Ir, derived from measurements, the mean absolute error was 0.33 eV (29% of the mean size) in rev-vdW-DF2, 0.49 (43%) in r²SCAN+rVV10, 0.33 (29%) in optB88-vdW and 0.29 (25%) in RPBE. In rev-vdW-DF2, all of them were too strong. RPBE's error is mostly that of NH₃ and two alkanes, which it binds too weakly or not at all. In rev-vdW-DF2, 7 differences between them of over 0.2 eV (0.61 on average) were 25% off, and 100% had the right sign. So rev-vdW-DF2 missed our pass mark (0.2 eV and 25%, with differences under 50% off and 85% right in sign). Trends between faces are barely tested. No measured case had a halogen, a precursor or a large ligand, or was on Mo or a compound.", "In all 26 whole reactions that were checked against tabulated enthalpies (of metal halides, carbonyls and RuO₄), all four methods put the way from the gaseous precursor to the film too far uphill, by a mean 1.6 to 1.9 eV a molecule (47% to 57% of the mean size). Their spread doesn't show this error, and how it's shared among the steps is unknown.", "A random 75 early fragments were searched again, about three times as hard and from another seed. In rev-vdW-DF2 that found a state over 0.1 eV lower (3% of a mean formation energy) in 6 of them, by at most 0.8 eV. The larger ones among them had had about 50 to 65 starts on PET-MAD, where later ones have 112."], "adsorption_energy_eV": {"reaction": "Ir(EtCp)(cod)(g) → Ir(EtCp)(cod)*", "rev-vdW-DF2": -1.34, "r²SCAN+rVV10": -1.66, "optB88-vdW": -1.46, "RPBE": 0.24, "range": "1.90 eV, 162% of their mean size (0.32 eV without RPBE)", "signs": "differ, but only by RPBE's"}, "formation_energy_eV": {"reaction": "Ir(solid) + 15 CH4(g) → Ir(EtCp)(cod)* + 19.5 H2(g)", "rev-vdW-DF2": 14.05, "r²SCAN+rVV10": 15.62, "optB88-vdW": 13.91, "RPBE": 17.92, "range": "4.01 eV, 26% of their mean size (1.71 eV without RPBE)", "signs": "agree"}, "desorption": {"about": "Whole, by detailed balance with an ideal gas, assuming that every collision sticks with no barrier, on 15 sites a nm². It may react sooner. The adsorbate's atoms vibrate harmonically on a rigid slab, with imaginary modes and those under 50 cm⁻¹ raised to that, which understates the entropy of what is loosely bound.", "°C": [200, 300, 400], "rev-vdW-DF2_zero_point_change_on_adsorbing_eV": -0.01, "free_energy_of_adsorption_at_10_Pa_eV": {"rev-vdW-DF2": [0.08, 0.37, 0.65], "r²SCAN+rVV10": [-0.24, 0.05, 0.33], "optB88-vdW": [-0.04, 0.25, 0.53]}, "log10_rate_constant_per_s": {"rev-vdW-DF2": [4.5, 6.8, 8.4], "r²SCAN+rVV10": [1.1, 4.0, 6.0], "optB88-vdW": [3.2, 5.8, 7.5], "range": [3.4, 2.8, 2.4]}, "unbound_at_this_structure_or_too_weakly_bound_for_a_rate_in": ["RPBE"]}, "in_rev-vdW-DF2": {"bonded": "C to 1 Ir", "bonds_to_the_slab_Å": {"C14–Ir(s)": [2.27]}, "own_bonds_Å": {"C2–C6": 1.52, "Ir1–C9": 2.32, "C6–C9": 1.49, "Ir1–C10": 2.28, "C9–C10": 1.44, "Ir1–C12": 2.2, "C10–C12": 1.42, "Ir1–C14": 2.38, "C12–C14": 1.48, "Ir1–C16": 2.25, "C9–C16": 1.43, "C14–C16": 1.48, "Ir1–C18": 2.13, "Ir1–C20": 2.14, "C18–C20": 1.43, "C20–C22": 1.51, "C22–C25": 1.54, "Ir1–C28": 2.14, "C25–C28": 1.52, "Ir1–C30": 2.12, "C28–C30": 1.44, "C30–C32": 1.52, "C18–C35": 1.53, "C32–C35": 1.54}, "bader_charge_e": 0.36, "bader_charges_e": {"Ir1": 0.53, "C2": 0.02, "C6": 0.06, "C9": -0.05, "C10": -0.08, "C12": -0.12, "C14": -0.14, "C16": -0.13, "C18": -0.09, "C20": -0.07, "C22": 0.06, "C25": 0.05, "C28": -0.08, "C30": -0.09, "C32": 0.06, "C35": 0.05}, "work_function_eV": {"clean": 5.75, "with_it": 4.19}, "d_band_centre_of_the_bonded_atoms_when_clean_eV": -2.13, "largest_move_of_a_slab_atom_Å": 0.1, "wavenumbers_cm-1": "17 26 35 45 50 66 71 101 127 149 152 166 176 231 233 256 257 301 313 326 363 391 399 422 478 485 510 544 553 589 610 680 690 744 753 772 799 815 823 826 831 846 861 871 882 885 900 958 961 964 969 986 988 991 994 1034 1044 1052 1060 1073 1141 1156 1167 1169 1193 1195 1214 1220 1238 1254 1280 1284 1304 1312 1315 1332 1344 1347 1359 1370 1394 1405 1422 1433 1437 1437 1442 1447 1458 1468 2797 2902 2905 2929 2948 2951 2957 2959 2962 2966 2984 2991 2992 3000 3005 3018 3021 3032 3093 3117 3129", "poses_and_their_eV_above_it_on_the_structures_mesh": [["C to 1 Ir", 0.0], ["C to 1 Ir", 0.02], ["no bond to the slab", 0.05]], "structure_Å": "Ir1 0.00 0.00 4.71; C2 2.10 -3.38 3.80; H3 2.95 -4.05 4.02; H4 1.38 -3.44 4.63; H5 1.61 -3.77 2.89; C6 2.60 -1.96 3.57; H7 3.30 -1.95 2.70; H8 3.20 -1.60 4.43; C9 1.54 -0.96 3.26; C10 1.71 0.47 3.27; H11 2.62 0.99 3.55; C12 0.49 1.09 2.87; H13 0.32 2.16 2.76; C14 -0.43 0.04 2.37; H15 -1.52 0.16 2.48; C16 0.21 -1.22 2.83; H17 -0.25 -2.20 2.75; C18 -1.10 1.42 5.85; H19 -1.52 2.16 5.15; C20 0.29 1.56 6.15; H21 0.82 2.40 5.67; C22 0.95 1.04 7.41; H23 2.04 1.08 7.26; H24 0.73 1.72 8.26; C25 0.53 -0.40 7.74; H26 1.34 -0.90 8.28; H27 -0.34 -0.42 8.40; C28 0.23 -1.19 6.47; H29 0.93 -2.00 6.26; C30 -1.10 -1.34 5.94; H31 -1.31 -2.28 5.39; C32 -2.33 -0.69 6.54; H33 -3.15 -0.81 5.82; H34 -2.64 -1.22 7.46; C35 -2.11 0.81 6.82; H36 -3.07 1.34 6.72; H37 -1.78 0.98 7.85; Ir(s) -0.49 0.10 0.10"}, "run_times": ["a search for a fragment's poses with the learned potential PET-MAD (187 atoms): 888 s on 16 vCPUs (AMD EPYC).", "relaxations with a learned potential, and not DFT (187 atoms): 30 s on one shared H100.", "rev-vdW-DF2 relaxation of a slab, 5 runs (150 to 187 atoms): 177 to 3,134 s each on 16 vCPUs (AMD EPYC, Intel Xeon).", "a run of the DFT code that needed more memory, 2 runs (150 to 187 atoms): 246 to 257 s each on 16 vCPUs (AMD EPYC).", "rev-vdW-DF2 single point on a slab, with a search for lower electronic states, 2 runs (150 to 187 atoms): 878 to 979 s each on 32 vCPUs (AMD EPYC).", "r²SCAN+rVV10 single point on a slab, with a search for lower electronic states, 2 runs (150 to 187 atoms): 732 to 796 s each on 16 vCPUs (AMD EPYC).", "optB88-vdW single point on a slab, with a search for lower electronic states, 2 runs (150 to 187 atoms): 234 to 254 s each on 16 vCPUs (AMD EPYC).", "RPBE single point on a slab, with a search for lower electronic states, 2 runs (150 to 187 atoms): 158 to 243 s each on 16 vCPUs (AMD EPYC).", "rev-vdW-DF2 single point on a slab, with a search for lower electronic states (150 atoms): 92 s on 16 vCPUs (AMD EPYC).", "rev-vdW-DF2 force constants of an adsorbate by finite differences in the DFT code, 7 runs (187 atoms): 1,665 to 2,045 s each on 16 vCPUs (AMD EPYC)."]}